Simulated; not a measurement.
{"formula": "Hg3Po2Br2", "space_group": "I2_13", "property": "relaxed structure and formation energy", "method": {"name": "r²SCAN+rVV10", "program": "our DFT code", "known_error": "On compounds with a large volume per atom in our tests, it missed measured formation enthalpies by 0.06 eV per atom and volumes by 1.7% on average."}, "notes": ["A learned potential took the relaxation's first steps, and DFT finished it. No distortion of lower symmetry was looked for, except any that an order of spins or orbitals brings, so the crystal may be unstable against one.", "The values with spin–orbit coupling rest on a further run, with no atom moved. All the others leave it out. In our tests on six compounds, our DFT code and VASP differed by 0.01 eV per atom on average in the coupling's effect on the formation energy.", "The hull is built from a list of measured and predicted phases of these elements, in the same method. Most of those were relaxed by a learned potential and then loosely by DFT, which in a few left the potential's cell as it was.", "Without spin–orbit coupling, which lowers free atoms of Tl, Pb, Bi and Po, the cohesive energy is too high.", "The density takes Po's mass number as 209.", "Nearly all the compounds of Po from which the hull is built are copies of like elements' compounds, so a missing competing phase is likelier than usual.", "Polonium has no stable isotope, so this crystal is radioactive.", "Without spin–orbit coupling, the gap in r²SCAN+rVV10 of a compound of Pb, Bi or Po can be far wider than the real one, as it is in PbTe and Bi₂Te₃.", "With spin–orbit coupling a gap in r²SCAN+rVV10 is usually too narrow, so it needn't be nearer the real one than the gap without."], "caution": "Some of these results are doubtful; see the notes after them.", "structure": {"cell": {"a": 9.669}, "sites": [["Hg", "12b", 0.3077, 0, 0.25], ["Po", "8a", 0.2852, 0.2852, 0.2852], ["Br", "8a", 0.0204, 0.0204, 0.0204]], "relaxed_in": "r²SCAN+rVV10", "before_relaxation": {"source": "a guess, made by putting other elements into another crystal's structure, with its cell estimated from like compounds, by learned potentials and a fit to DFT's volumes", "space_group": "I2_13", "cell": {"a": 9.738}, "sites": [["Hg", "12b", 0.3066, 0, 0.25], ["Po", "8a", 0.285, 0.285, 0.285], ["Br", "8a", 0.0251, 0.0251, 0.0251]]}}, "values": {"formation_energy_eV_per_atom": -0.352, "energy_above_hull_meV_per_atom": 0, "cohesive_energy_eV_per_atom": 1.79, "band_gap_eV": 1.68, "gap_is_direct": false, "least_direct_gap_eV": 1.81, "density_g_per_cm3": 8.67, "volume_Å3_per_atom": 32.29, "magnetic_order": "none", "formation_energy_with_spin_orbit_eV_per_atom": -0.314, "band_gap_with_spin_orbit_eV": 1.25, "least_direct_gap_with_spin_orbit_eV": 1.25, "dimensions_of_bonding": 3, "is_polar": false, "nearest_neighbours_Å": {"Hg–Po": 2.79, "Hg–Br": 3.1}, "neighbours": {"Hg": "2 Po at 2.79 Å (171° apart) and 4 Br (2 at 3.10 and 2 at 3.56 Å)", "Po": "3 Hg at 2.79 Å", "Br": "6 Hg (3 at 3.10 and 3 at 3.56 Å)"}, "shortest_distances_of_other_pairs_Å": {"Hg–Hg": 3.87}, "lowest_mixture_of_other_formulas": [{"formula": "HgBr", "space_group": "I4/mmm", "share_of_atoms": 0.571, "formation_energy_eV_per_atom": -0.492, "structure_is_from": "the Materials Project"}, {"formula": "HgPo", "space_group": "P3_121", "share_of_atoms": 0.286, "formation_energy_eV_per_atom": -0.047, "structure_is_by_analogy": true}, {"formula": "Po", "space_group": "P3_221", "share_of_atoms": 0.143, "formation_energy_eV_per_atom": -0.024, "lies_below_the_elements_reference": true, "structure_is_by_analogy": true}], "energy_above_that_mixture_meV_per_atom": -54}, "notes_on_the_results": {"notes": ["Through its 4 Br, Hg shares edges with 6 Hg, and corners with 8 Hg (Hg–Br–Hg 116 to 137°). That count leaves out Po.", "The formation energy is relative to solid Hg, simple cubic Po and solid Br₂.", "The HgPo in the mixture lies 56 meV per atom below a measured form, which is in space group Fm-3m (COD 1523090).", "Another structure of this formula, one built by analogy with a form of Hg₃Te₂I₂, in space group C2/c, lies 5 meV per atom above the crystal, which counts as a tie, and its volume is about 2% larger.", "The relaxed crystal is itself among the listed phases, one built by analogy with a form of Hg₃Te₂Br₂.", "No moments survive from a start with parallel spins.", "The band gap is indirect, from a point near k = (0.53, 0.36, 0) to Γ. The least direct gap lies at a point near k = (0.18, 0, 0). Here k is in the reciprocal axes of the conventional cell."]}, "run_times": {"relaxation_and_ground_state": ["The learned potential PET-MAD, first guess at the structure, which DFT may not use (14 atoms): 13 s on 4 vCPUs (Intel Xeon).", "Our DFT code, r²SCAN+rVV10 single point, 2 runs (14 atoms, 3×3×3 k-mesh): 19 s and 88 s (spin-polarised) on 4 vCPUs (Intel Xeon).", "Our DFT code, r²SCAN+rVV10 relaxation (14 atoms, 3×3×3 k-mesh, 12 steps): 5.9 min on 4 vCPUs (Intel Xeon).", "Our DFT code, r²SCAN+rVV10 relaxation (14 atoms, 5×5×5 k-mesh, 2 steps): 35 s on 16 vCPUs (Intel Xeon).", "Our DFT code, r²SCAN+rVV10 single point with band energies, 3 runs (14 atoms, 3×3×3 k-mesh): from 13 s (bands at 23 k-points) to 44 s (bands at 57 k-points) on 16 vCPUs, summing to 87 s.", "Our DFT code, r²SCAN+rVV10 single point with band energies (14 atoms, 3×3×3 k-mesh, bands at 10 k-points): 58 s on 4 vCPUs (Intel Xeon).", "Our DFT code, r²SCAN+rVV10+SOC single point with band energies, 2 runs (14 atoms, 3×3×3 k-mesh): 55 s (bands at 11 k-points) and 9.0 min (with a search for the band edges over many further k-points) on 16 vCPUs.", "Together these used 3.8 vCPU-hours."]}}